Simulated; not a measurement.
{"formula": "RbMnAsCl6", "space_group": "P312", "property": "magnetic ground state among collinear orders", "method": {"name": "r²SCAN+U+rVV10 (U = 1.7 eV on Mn)", "program": "dft", "known_error": "On oxides and halides with a U in our tests, it told rightly whether a magnet has a net moment or is an antiferromagnet in 158 of 184, missed measured ordered moments by 0.3 μB on average, and gave an order to 10 of 11 that really have none. Its competing phases and elements may have used any of our builds. Put on one zero, their energies agreed within 0.13 meV per atom in nine of ten, but about one magnetic run in fifty ended in another state."}, "notes": ["The moments are spins alone, and a site's is that within a sphere whose radius is about 0.4 of its atom's shortest bond.", "In our tests on five chlorides and bromides, the gap in r²SCAN with a U was up to 1.5 eV too narrow.", "The nearest spins form triangles, whose three spins can't all be opposed. So a non-collinear order, which this search leaves out, may be lower."], "caution": "Some of these results are doubtful; see the notes after them.", "values": {"magnetic_order": "antiferromagnetic", "kind_of_order_is_decided_in_this_method": false, "net_moment_μB_per_formula_unit": 0.0, "site_moments_μB": {"Mn": [4.49, -4.49]}, "list_of_orders": [{"order": "the ground state's order (spins opposed in 2/3 of the Mn–Mn pairs at 6.52 Å and all at 7.20 Å)", "energy_meV_per_magnetic_atom": -0.3}, {"order": "spins opposed in 2/3 of the Mn–Mn pairs at 6.52 Å and none at 7.20 Å", "energy_meV_per_magnetic_atom": -0.3}, {"order": "spins opposed in none of the Mn–Mn pairs at 6.52 Å and all at 7.20 Å", "energy_meV_per_magnetic_atom": 0.0}, {"order": "parallel spins", "energy_meV_per_magnetic_atom": 0}]}, "structure": {"cell": {"a": 6.519, "c": 7.198}, "sites": [["Rb", "1a", 0, 0, 0], ["Mn", "1d", "1/3", "2/3", 0.5], ["As", "1f", "2/3", "1/3", 0.5], ["Cl", "6l", 0.3711, 0.0036, 0.7003]], "relaxed_in": "r²SCAN+U+rVV10 (U = 1.7 eV on Mn)", "starting_structure": "a calculated one from the Alexandria database"}, "ground_state": {"method": "r²SCAN+U+rVV10", "program": "dft", "energy_above_hull_meV_per_atom": 63}, "notes_on_the_results": {"notes": ["By their coarse meshes of k-points, the list's energies can be several meV off.", "The lowest orders that were compared lie within 1 meV per magnetic atom of each other, so in this method the crystal would order only below about 10 K, if at all, unless other pairs of spins couple more strongly.", "The magnetic order is undecided, since the lowest states are too close to rank with confidence. One of them has a net moment of 5.0 μB per formula unit, and the values are for another. Spins are opposed in 2/3 of the Mn–Mn pairs at 6.52 Å and in all at 7.20 Å. The spins form alternating (101) layers, 4.4 Å apart. With its spins parallel, the net moment is 5.00 μB per formula unit, which counts the spin outside the spheres too.", "This is the lowest state found from four collinear starts. The list's distances and energies, per Mn, are from rougher runs with fewer k-points, on the structure relaxed from parallel spins. With the full k-points, and relaxed only where that promised a gain, this state lies 0.3 meV per Mn below parallel spins. Relaxing this order promised next to no gain, so its structure is the one to which the parallel start relaxed. In the rougher runs, an opposed order at −0.3 meV per Mn has a gap in r²SCAN+U+rVV10 that is 0.05 eV wider than parallel spins'."]}}